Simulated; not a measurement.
{"formula": "FeIn3Ti2O10", "space_group": "P2_1", "property": "surface energy and band edges", "of": {"face": "(1 0 1)", "termination": "O, with 2 O at 0.35 Å beneath it as cut"}, "method": {"name": "r²SCAN+U (U = 2.5 eV on Fe and 1.4 eV on Ti) on a slab", "program": "dft", "known_error": "Magnets with a gap are untested, and on ten faces of other crystals ionisation energies were on average 0.8 eV too low in r²SCAN and 0.4 eV off in HSE06, and up to 1.7 and 1.1 too low. No slab in those tests had a U."}, "notes": ["The slab was started in the crystal's magnetic order, and no other was tried at the face.", "The band edges are the crystal's own, and leave out the face's states in the gap.", "The moments are sizes, for each element's outermost atoms, however deep those lie. Each is within a sphere whose radius is about 0.4 of its atom's shortest bond, so a change in that bond at the face changes the value by that alone.", "With a U, the d or f electrons at a face may have several states, and no other was sought.", "The slab is bare and stoichiometric. A learned potential (PET-OMat) chose its cut and starting positions, from which r²SCAN+U relaxed it, with its middle held. A reconstruction may have been missed.", "The remaining notes are on the crystal's structure and ground state.", "In our tests on oxides, the gap in r²SCAN with a U missed measured ones by 0.5 eV on average, and was about as often too wide as too narrow.", "r²SCAN+U can choose the wrong magnetic order, or give one to a crystal that really has none."], "caution": "Some of these results are doubtful; see the notes after them.", "values": {"surface_energy_J_per_m2": 1.03, "ionisation_energy_eV": 6.84, "electron_affinity_eV": 4.25, "gap_at_face_eV": 2.26, "filled_surface_states_above_valence_top_eV": 0.33, "tensile_surface_stress_averaged_over_directions_N_per_m": 1.0, "outer_atoms_move_out_from_slab_middle_A": {"O": 0.03}, "moment_within_spheres_of_topmost_atoms_μB": {"Fe": 3.79}, "their_moment_within_spheres_in_the_crystal_μB": {"Fe": 3.92}}, "structure": {"cell": {"a": 5.925, "b": 10.119, "c": 6.411, "beta": 107.94}, "sites": [["Fe", "2a", 0.1901, 0, 0.493], ["In", "2a", 0.2289, 0.823, 0.9968], ["In", "2a", 0.2489, 0.153, 0.0027], ["In", "2a", 0.2712, 0.4882, 0.005], ["Ti", "2a", 0.2572, 0.6575, 0.5006], ["Ti", "2a", 0.303, 0.3101, 0.5093], ["O", "2a", 0.0531, 0.1985, 0.5031], ["O", "2a", 0.1061, 0.9881, 0.1641], ["O", "2a", 0.1411, 0.6559, 0.1689], ["O", "2a", 0.1431, 0.4727, 0.5005], ["O", "2a", 0.168, 0.32, 0.1714], ["O", "2a", 0.3359, 0.9888, 0.8323], ["O", "2a", 0.3601, 0.6562, 0.8321], ["O", "2a", 0.374, 0.8381, 0.4965], ["O", "2a", 0.3886, 0.3202, 0.8311], ["O", "2a", 0.4372, 0.1208, 0.494]], "relaxed_in": "r²SCAN+U (U = 2.5 eV on Fe and 1.4 eV on Ti)", "starting_structure": "a calculated one from the Materials Project", "slab": {"atoms": 320, "thickness_A": 18.1, "surface_cell": {"a": 10.12, "b": 19.96, "gamma": 90.0}}}, "ground_state": {"method": "r²SCAN+U", "program": "dft", "energy_above_hull_meV_per_atom": 11, "magnetic_order": "antiferromagnetic"}, "notes_on_the_results": {"notes": ["Relaxing forms new Ti–O bonds of 1.97 Å in place of severed ones.", "It moves O atoms by up to 1.6 Å, so the values are of a face that has rearranged, and may no longer end as it was cut.", "The surface energy isn't converged with thickness, or else the two slabs' spins or orbitals are in different states: a thinner slab gives 1.12 J/m².", "HSE06 wasn't run on this slab, and so gives no band edges, but it gives the crystal a gap of 3.56 eV.", "The cut breaks 5.9 In–O (2.19 to 2.24 Å), 5.9 Ti–O (1.88 to 2.07 Å) and 4.0 Fe–O (2.01 to 2.02 Å) bonds per nm², for the two new faces together.", "Another cut of this face gives 1.06 J/m²."]}, "run_times": {"this_property": ["The learned potential PET-OMat, first guess at the structure, which DFT may not use (64 atoms): 8 s on 4 vCPUs (Intel Xeon).", "The learned potential PET-OMat, screening and relaxations of candidate slabs, 7 runs: from 8 s (at most 96 atoms) to 14 min (at most 200 atoms, 11 faces) on 16 vCPUs, summing to 24 min.", "r²SCAN+U relaxation in a fixed cell, 8 runs (spin-polarised, cell with vacuum): from 2.4 min (192 atoms, 2 k-points, 7 steps) to 12 min (320 atoms, 2 k-points, 8 steps) on 16 vCPUs, summing to 48 min.", "r²SCAN+U single point, 19 runs (spin-polarised): from 31 s (64 atoms, 28 k-points) to 19 min (320 atoms, 4 k-points, cell with vacuum) on 16 vCPUs, summing to 1.8 h.", "r²SCAN+U single point, 2 runs (spin-polarised, cell with vacuum): 43 min (192 atoms, 50 k-points) and 43 min (128 atoms, 60 k-points) on 32 vCPUs (Intel Xeon).", "r²SCAN+U single point with band energies, 2 runs (320 atoms, 4 k-points, bands at 9 k-points, spin-polarised, cell with vacuum): 8.6 to 9.0 min each on 32 vCPUs (AMD EPYC).", "r²SCAN+U single point with band energies, 3 runs (spin-polarised): from 33 s (64 atoms, 12 k-points, bands at 1 k-point) to 13 min (192 atoms, 4 k-points, bands at 12 k-points, cell with vacuum) on 16 vCPUs (Intel Xeon), summing to 25 min.", "HSE06 single point with band energies (64 atoms, 8 k-points, bands at 2 k-points, spin-polarised): 98 s on 32 vCPUs (AMD EPYC).", "HSE06 single point, 2 runs (128 atoms, 2 k-points, spin-polarised, cell with vacuum): 6.7 to 10 min each on 16 vCPUs (Intel Xeon).", "Together these used 114 vCPU-hours.", "These runs were for 7 cuts of its faces together."]}}